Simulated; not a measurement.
{"formula": "Mg3Cd2O4(OH)2", "space_group": "P-3m1", "property": "band gap", "method": {"name": "HSE06, without phonons or spin–orbit coupling, but for the values that name the coupling", "program": "dft", "known_error": "In our tests on 31 oxides and halides of Zn, Cd, Ga, In, Ge, Sn or Sb, HSE06's gap was nearly always narrower than the measured one, by 0.55 eV on average."}, "values": {"band_gap_eV": 3.49, "gap_type": "direct", "valence_top_at": "Γ", "conduction_bottom_at": "Γ", "least_direct_gap_eV": 3.49, "band_gap_with_spin_orbit_eV": 3.49}, "structure": {"cell": {"a": 3.126, "c": 15.317}, "sites": [["Mg", "1a", 0, 0, 0], ["Mg", "2d", "1/3", "2/3", 0.3421], ["Cd", "2d", "1/3", "2/3", 0.8293], ["O", "2c", 0, 0, 0.2669], ["O", "2d", "1/3", "2/3", 0.0746], ["O", "2d", "1/3", "2/3", 0.5906], ["H", "2d", "1/3", "2/3", 0.5279]], "relaxed_in": "r²SCAN+rVV10", "starting_structure": "a calculated one, made by putting other elements into a structure from the Materials Project or the Crystallography Open Database and relaxing it with the learned potential PET-OMat"}, "ground_state": {"method": "r²SCAN+rVV10", "program": "dft", "energy_above_hull_meV_per_atom": 45, "band_gap_eV": 2.54, "magnetic_order": "none"}, "notes_on_the_results": {"notes": ["Spin–orbit coupling doesn't change the gap in r²SCAN on this structure, and so is taken not to change HSE06's."]}, "run_times": {"this_property": ["HSE06 single point with band energies (13 atoms, 144 k-points, bands at 4 k-points): 22 s on 16 vCPUs (Intel Xeon).", "r²SCAN single point, 2 runs (13 atoms): 6 s (144 k-points) and 10 s (288 k-points) on 4 vCPUs (Intel Xeon).", "r²SCAN single point with band energies, 2 runs (13 atoms, 144 k-points): 9 s (bands at 8 k-points) and 13 s (bands at 71 k-points) on 4 vCPUs (Intel Xeon).", "r²SCAN+SOC single point with band energies (13 atoms, 144 k-points, with a search for the band edges over many further k-points): 13 s on 16 vCPUs (Intel Xeon).", "Together these used 12 vCPU-minutes.", "Of these, the runs added for a study of the band edges with spin–orbit coupling (methods run: r²SCAN, r²SCAN+SOC) used 6.0 vCPU-minutes.", "A calculation may also rest on runs that weren't added for it."]}}